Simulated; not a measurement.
{"formula": "La2Sc2CSb2", "space_group": "I4/mmm", "property": "magnetic moments under pressure", "method": {"name": "r²SCAN, from cells of slightly less and more volume with the shape and atoms relaxed, at 0 K", "program": "dft", "known_error": "In our tests of r²SCAN on three strongly magnetic metals, the net moment's fall with pressure was within 12% of the measured one in two of them, but three times too small in YFe₂, and in 29 crystals whose d ln m/d ln V was 1 or more, another meta-GGA found no magnetic order in half, and typically differed by a factor of two in the rest."}, "notes": ["The values leave out spin–orbit coupling."], "caution": "The crystal's structure or ground state is in some doubt; see the notes after the results.", "values": {"log_moment_slope_with_log_volume": 2.76, "hydrostatic_bulk_modulus_GPa": 73.9}, "structure": {"cell": {"a": 4.594, "c": 16.526}, "sites": [["La", "4e", 0, 0, 0.1628], ["Sc", "4c", 0, 0.5, 0], ["C", "2a", 0, 0, 0], ["Sb", "4e", 0, 0, 0.3718]], "relaxed_in": "r²SCAN", "starting_structure": "a calculated one from the Alexandria database"}, "ground_state": {"method": "r²SCAN", "program": "dft", "energy_above_hull_meV_per_atom": 0, "magnetic_order": "ferromagnetic", "kind_of_order_is_decided_in_this_method": false}, "notes_on_the_results": {"notes": ["With 2% less and more volume (steps of 0.02 in ln V), and the shape and atoms relaxed, in the same magnetic order, the pressure changes by +1.55 and −1.40 GPa, which is a bulk modulus of 73.9 GPa. Each 1% of volume changes a by 0.30% and c by 0.40%.", "The integral of the spin density's size, which is 0.19 μB per atom, changes by −5.82% when squeezed and by +5.20% when stretched, so d ln m/d ln V is 2.76. The net moment changes by −0.065 and +0.057 μB per formula unit.", "The remaining notes are on the crystal's structure and ground state.", "The magnetic order is undecided, since a rougher run with opposed spins, which are slight within the atomic spheres, ended near or below parallel spins and wasn't followed up. DFT often gives a metal weak moments that the real one lacks, so this one's may not be real."]}, "run_times": {"this_property": ["r²SCAN relaxation in a fixed cell, 7 runs (7 atoms, 512 k-points, spin-polarised): from 17 s (2 steps) to 28 s (5 steps) on 16 vCPUs (AMD EPYC), summing to 2.3 min."]}}